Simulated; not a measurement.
{"formula": "Cs2Ag2UTe4", "space_group": "C2/m", "property": "electric field gradients and quadrupole couplings", "method": {"name": "r²SCAN+rVV10", "program": "dft", "known_error": "In our tests on 74 crystals, none a known magnet or with a U, 83 quadrupole couplings lay typically 10% from the measured ones, but small ones can be far off, and in four salts with nearly degenerate d orbitals Fe's Mössbauer splittings were mostly 1.6 to 3 times too large."}, "notes": ["The gradients are for atoms at rest. Vzz is the tensor's principal value of largest size. A coupling is the size of eQVzz/h, for the isotope's tabulated quadrupole moment Q (Stone, IAEA, INDC(NDS)-0833, 2021). A site's number counts its element's sites in the structure's order.", "Spin–orbit coupling is left out, which can move the gradients at and beside U and Te. In our tests it moved some heavy elements' by next to nothing, and Bi's in Bi₂Se₃ by over half.", "The gradients are those of the magnetic state, whose order, uneven filling of the orbitals or slight distortion can give a site a gradient or an asymmetry that the structure's symmetry forbids. Where it makes a site's atoms differ, the largest is given. An NQR line leaves out the hyperfine field of that order, which would split it.", "The remaining notes are on the crystal's structure and ground state.", "A partly filled 5f shell has several states in r²SCAN, and a calculation can end in one that is up to 0.1 eV per atom above the lowest, with another gap and another ranking of the magnetic orders.", "The ground state's moments on uranium are the spins alone, without the orbital moments that spin–orbit coupling brings. The real moments on uranium, and their order, may be quite different, or they may vanish.", "Spin–orbit coupling, which is left out, splits the 5f bands of uranium, and may change the band gap markedly.", "r²SCAN+rVV10 can choose the wrong magnetic order, or give one to a crystal that really has none."], "caution": "Some of these results are doubtful; see the notes after them.", "structure": {"cell": {"a": 16.43, "b": 4.544, "c": 8.929, "beta": 108.72}, "sites": [["Cs", "4i", 0.134, 0, 0.5682], ["Ag", "4i", 0.3171, 0, 0.0155], ["U", "2a", 0, 0, 0], ["Te", "4i", 0.1924, 0, 0.1816], ["Te", "4i", 0.4858, 0, 0.2289]], "relaxed_in": "r²SCAN+rVV10", "starting_structure": "a calculated one from the Alexandria database"}, "values": {"sites": {"Cs": {"Vzz_1e21_V_per_m2": -4.85, "asymmetry": 0.06, "Vzz_axis": "at 56° to its shortest bond (to Te)", "isotope": "133Cs", "quadrupole_coupling_size_MHz": 0.402, "highest_NQR_line_MHz": 0.086}, "Ag": {"Vzz_1e21_V_per_m2": -1.13, "asymmetry": 0.31}, "U": {"Vzz_1e21_V_per_m2": null}, "Te1": {"Vzz_1e21_V_per_m2": -13.1, "asymmetry": 0.97}, "Te2": {"Vzz_1e21_V_per_m2": 13.1, "asymmetry": 0.15}}}, "ground_state": {"method": "r²SCAN+rVV10", "program": "dft", "energy_above_hull_meV_per_atom": 0, "magnetic_order": "ferromagnetic", "kind_of_order_is_decided_in_this_method": false}, "notes_on_the_results": {"notes": ["In 10²¹ V/m², Vzz comes out as +8.23 (asymmetry 0.76) at U. That isn't given as a value, since the f shell may be partly filled, and this calculation can't be relied on for which of its orbitals are filled.", "Where the asymmetry is near 1, Vzz's sign and axis say little.", "The remaining notes are on the crystal's structure and ground state.", "The magnetic order is undecided, since the states that were compared may fill their orbitals differently.", "In r²SCAN+rVV10, a gap as narrow as this crystal's is often half the real one, or less."]}, "run_times": {"this_property": ["r²SCAN+rVV10 single point with electric field gradients (9 atoms, 135 k-points, spin-polarised): 7.1 min on 16 vCPUs (Intel Xeon)."]}}